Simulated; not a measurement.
{"formula": "CoAl", "space_group": "Pm-3m", "property": "the elastic constants, and the bulk, shear and Young's moduli", "method": {"name": "small strains, starting from the crystal as relaxed in MS2", "program": "VASP 6.6.1", "run_in": "MS2", "as_run": ["VASP strained the relaxed crystal, in MS2."], "in_general": "The cell is strained slightly along each independent direction, its atoms are relaxed, and the elastic constants are read from the stresses, in the ground state's own method and magnetic order. The moduli are Hill's means for a dense polycrystal at 0 K. They say how a perfect crystal gives at first, and nothing of when it yields or breaks. Our DFT code, VASP or ABINIT gives the forces and stresses, and our own scripts fit the constants to them. Outside our DFT code they also relax the atoms, and they correct VASP's stress for its cutoff.", "caveats": ["In our tests on magnetic metals, MS2's runs in VASP on one structure settled in states up to 0.17 eV per atom apart."]}, "notes": ["VASP strained the relaxed crystal, in MS2."], "structure": {"cell": {"a": 2.837}, "sites": [["Co", "1a", 0, 0, 0], ["Al", "1b", 0.5, 0.5, 0.5]], "relaxed_in": "MS2", "starting_structure": "a calculated one from the Open Quantum Materials Database"}, "values": {"bulk_modulus_in_GPa": 165, "shear_modulus_in_GPa": 135, "Young's_modulus_in_GPa": 318}, "notes_on_the_results": {"notes": ["Elastic constants in GPa (atoms relaxed under strains of about 2%, averaged over magnetic domains): C₁₁ = 308, C₁₂ = 93.4, C₄₄ = 157.", "A polycrystal, by Hill's mean: bulk modulus 165 GPa, shear modulus 135 GPa, Young's modulus 318 GPa, Poisson's ratio 0.18."]}, "run_times": {"this_calculation": ["The learned potential PET-OMat, finite-difference Hessian to precondition DFT's relaxation, 5 runs (4 atoms): 1 s each on 4 vCPUs (Intel Xeon), summing to 5 s.", "VASP, MS2 relaxation in a fixed cell for the elastic constants, 5 runs (4 atoms, 9,025 k-points, spin-polarised, 1 step): 8.3 to 32 min each on 32 vCPUs, summing to 88 min.", "Together these used 47 vCPU-hours."]}}